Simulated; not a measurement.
{"formula": "Ba2CdReO6", "space_group": "Fm-3m", "property": "dielectric response", "method": {"name": "PBEsol+U (U = 2.5 eV on Re) perturbation theory, at 0 K, in its magnetic order and averaged over that order's domains", "program": "dft", "known_error": "In our tests of PBEsol on magnetic insulators, nearly all with a U, the electronic permittivity was typically 17% above the measured one (17 crystals, whose mean errors ran from 5 to 40%), and the static one typically 15% off, mostly too high, and at worst by about 43% (19, many measured at room temperature), but no tested crystal had a moment on a 4d or 5d metal."}, "notes": ["The indices and the reflectance, at normal incidence, hold well below the gap and above the vibrations, and the polarisability is by Clausius and Mossotti's relation.", "Tensors have x along a and y in the plane of a and b, and a Born tensor is that of the atom at its site's listed position, with a row for each direction of the field.", "The listed frequencies are harmonic, at Γ and transverse, with each degenerate set given once, and a negative one is imaginary. Stability away from Γ wasn't calculated.", "The values leave out spin–orbit coupling.", "The remaining notes are on the crystal's structure and ground state.", "The magnetic orders were compared without spin–orbit coupling, which is strong on Re, and can change which is lowest.", "r²SCAN can choose the wrong magnetic order, or give one to a crystal that really has none."], "caution": "Some of these results are doubtful; see the notes after them.", "values": {"static_permittivity": null, "electronic_permittivity": 9.98, "ionic_permittivity": null, "refractive_index": 3.16, "principal_refractive_indices": [3.159, 3.159, 3.159], "birefringence": 0.0, "reflectance_below_the_gap": 0.269, "electronic_polarisability_Å3_per_formula_unit": 25.5, "static_permittivity_tensor": null, "electronic_permittivity_tensor": [[9.98, 0, 0], [0, 9.98, 0], [0, 0, 9.98]], "born_charges_e": [{"site": "Ba", "mean": 2.84}, {"site": "Cd", "mean": 3.19}, {"site": "Re", "mean": 6.81}, {"site": "O", "mean": -2.61, "tensor": [[-4.26, 0, 0], [0, -1.79, 0], [0, 0, -1.79]]}], "infrared_active_frequencies_cm-1": [89, 161, 286, 610], "permittivity_that_each_adds": null, "other_optical_frequencies_cm-1": [-90, 92, 189, 360, 393, 815], "highest_polar_longitudinal_frequency_cm-1": 669}, "structure": {"cell": {"a": 8.34}, "sites": [["Ba", "8c", 0.25, 0.25, 0.25], ["Cd", "4a", 0, 0, 0], ["Re", "4b", 0.5, 0.5, 0.5], ["O", "24e", 0.2703, 0, 0]], "relaxed_in": "r²SCAN", "starting_structure": "a calculated one from the Materials Project"}, "ground_state": {"method": "r²SCAN", "program": "dft", "energy_above_hull_meV_per_atom": 0, "magnetic_order": "ferromagnetic"}, "notes_on_the_results": {"notes": ["In r²SCAN the gap is under 0.3 eV, so the crystal was relaxed again in PBEsol+U, with a U of 2.5 eV on Re. These results are for that crystal, and the structure that is given is the one from which it began. The new cell is 1.7% smaller, and its gap on the k-mesh is 0.40 eV.", "The least direct gap is only 0.44 eV in PBEsol+U, whose gaps are usually too narrow, so the electronic permittivity and the figures that grow with it may be too large. In our tests r²SCAN's ε∞ was 7% above measurement in GaAs, but 29% in Cu₂O, whose band edge has d states.", "The static permittivity is too unsure to count as a result. A vibration at Γ is imaginary, at 90i cm⁻¹, so in PBEsol+U the crystal would distort, unless zero-point motion or heat holds it. The ions' response holds only at a minimum. Moving the atoms along the vibration at 90i cm⁻¹ would lower the space group to I4/m, R-3 or C2/m, or further, depending on how its components are combined. As calculated, the static permittivity would be 37.0.", "The lowest optical vibration's kinetic energy is 100% O, and the highest one's 100% O.", "With so narrow a gap the electronic permittivity can be far off.", "The structure's symmetry forbids piezoelectricity.", "A separate calculation in HSE06, on the structure that is given, gave a mean electronic permittivity of 4.80. HSE06 was usually the nearer to measurement in our tests on magnets, so this record's electronic permittivity and indices may be too high by more than its known error says. But with so narrow a gap HSE06's can be far off too.", "The remaining notes are on the crystal's structure and ground state.", "A distortion to a lower symmetry strains the crystal by up to 0.4% and shifts atoms by up to 0.02 Å, which is averaged out in the structure that is given.", "Without a U, the gap in r²SCAN of a compound with moments on an open d shell can be several times too narrow."]}, "run_times": {"this_property": ["PBEsol+U single point, 5 runs (10 atoms, spin-polarised): from 7 s (50 k-points, light settings) to 15 s (400 k-points) on 4 vCPUs (AMD EPYC), summing to 47 s.", "PBEsol+U search for the lowest filling of the orbitals, 2 runs (10 atoms, 16 k-points, spin-polarised, light settings): 4 to 27 s each on 4 vCPUs (AMD EPYC).", "PBEsol+U relaxation (10 atoms, 5×5×5 k-mesh, spin-polarised, 7 steps): 25 s on 4 vCPUs (AMD EPYC).", "PBEsol+U relaxation (10 atoms, 7×7×7 k-mesh, spin-polarised, 2 steps): 8 s on 16 vCPUs (AMD EPYC).", "PBEsol+U single point with band energies (10 atoms, 7×7×7 k-mesh, bands at 104 k-points, spin-polarised): 11 s on 16 vCPUs (AMD EPYC).", "PBEsol+U single point with band energies (10 atoms, 7×7×7 k-mesh, bands at 23 k-points, spin-polarised): 18 s on 4 vCPUs (AMD EPYC).", "PBEsol+U DFPT Γ-point phonons, permittivity and Born charges with their ground state (10 atoms, 7×7×7 k-mesh, further k-points of its own for the field's response, spin-polarised): 82 s on 16 vCPUs (AMD EPYC).", "Together these used 35 vCPU-minutes."]}}